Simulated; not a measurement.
{"formula": "Cu2Al2Se3S", "space_group": "C2", "property": "surface energy and band edges", "of": {"face": "(2 0 -1)", "terminations": ["Cu, with S at 0.57 Å beneath it as cut", "Se, with Al at 0.57 Å beneath it as cut"]}, "method": {"name": "r²SCAN on a slab, with HSE06 for the band edges that are marked so", "program": "dft", "known_error": "In our tests on ten faces, ionisation energies were on average 0.4 eV off in HSE06 and 0.8 in r²SCAN, and up to 1.1 and 1.7 too low (MgO), and seven faces' affinities 0.3 and 0.4 eV off on average, and up to 0.9 and 1.2; the surface energy is untested."}, "notes": ["The cut breaks 8.9 Cu–Se (2.42 to 2.44 Å) and 3.0 Al–S (2.28 Å) bonds per nm², for the two new faces together.", "The slab's two sides differ, so its energy and stress are their means, and any pair of numbers is in the order of the terminations.", "The slab is bare and stoichiometric. A learned potential (PET-OMat) chose its cut and starting positions, from which r²SCAN relaxed it, with its middle held. A reconstruction may have been missed.", "The remaining notes are on the crystal's structure and ground state.", "r²SCAN puts Cu's and Ag's filled d levels too high, so such a compound's gap is typically 0.6 to 1.1 eV too narrow, and can close."], "caution": "Some of these results are doubtful; see the notes after them.", "structure": {"cell": {"a": 12.183, "b": 5.52, "c": 5.516, "beta": 116.53}, "sites": [["Cu", "4c", 0.1179, 0, 0.8519], ["Al", "4c", 0.1227, 0.4793, 0.3787], ["Se", "2a", 0, 0.7332, 0], ["Se", "4c", 0.2502, 0.7341, 0.7502], ["S", "2b", 0, 0.2471, 0.5]], "relaxed_in": "r²SCAN", "starting_structure": "a calculated one from the Open Quantum Materials Database", "slab": {"atoms": 40, "thickness_A": 24.5, "surface_cell": {"a": 5.52, "b": 6.72, "gamma": 65.7}}}, "values": {"mean_surface_energy_J_per_m2": 0.53, "ionisation_energy_eV": [5.27, 5.38], "electron_affinity_eV": [3.6, 3.71], "ionisation_energy_hse06_eV": [5.92, 6.02], "electron_affinity_hse06_eV": [3.45, 3.55], "mean_tensile_surface_stress_averaged_over_directions_N_per_m": -0.2, "outer_atoms_move_out_from_slab_middle_A": [{"Cu": -0.9}, {"Se": -0.01}]}, "ground_state": {"method": "r²SCAN", "program": "dft", "energy_above_hull_meV_per_atom": 4, "magnetic_order": "none"}, "notes_on_the_results": {"notes": ["Relaxing moves Cu atoms by up to 1.0 Å, so the values are of a face that has rearranged, and may no longer end as it was cut."]}, "run_times": {"this_property": ["The learned potential PET-OMat, first guess at the structure, which DFT may not use (8 atoms): 8 s on 4 vCPUs (Intel Xeon).", "The learned potential PET-OMat, screening and relaxations of candidate slabs, 3 runs (at most 128 atoms): from 50 s (1 face) to 2.5 min (15 faces) on 16 vCPUs, summing to 4.5 min.", "r²SCAN single point, 8 runs (40 atoms, 12 k-points, cell with vacuum): 22 to 38 s each on 16 vCPUs (AMD EPYC), summing to 3.8 min.", "r²SCAN single point, 11 runs: from 10 s (8 atoms, 60 k-points) to 56 s (24 atoms, 12 k-points, cell with vacuum) on 4 vCPUs, summing to 5.2 min.", "r²SCAN relaxation in a fixed cell, 8 runs (9 k-points, cell with vacuum): from 14 s (24 atoms, 5 steps) to 36 s (40 atoms, 4 steps) on 16 vCPUs (AMD EPYC), summing to 3.4 min.", "r²SCAN single point with band energies, 4 runs (40 atoms, 12 k-points, bands at 29 k-points, cell with vacuum): 62 to 95 s each on 16 vCPUs (AMD EPYC), summing to 4.9 min.", "r²SCAN single point with band energies, 2 runs (8 atoms, bands at 1 k-point): 8 s (50 k-points) and 10 s (60 k-points) on 4 vCPUs (AMD EPYC).", "HSE06 single point with band energies (8 atoms, 60 k-points, bands at 2 k-points): 31 s on 16 vCPUs (AMD EPYC).", "HSE06 single point, 4 runs (24 atoms, 6 k-points, cell with vacuum): 4.2 to 5.0 min each on 16 vCPUs (AMD EPYC), summing to 18 min.", "Together these used 9.9 vCPU-hours.", "These runs were for 4 cuts of its faces together."]}}